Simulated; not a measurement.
{"formula": "Sc2ZrN", "space_group": "Immm", "property": "surface energy and work function", "of": {"face": "(0 1 1)", "termination": "half a plane of Zr, with Sc at 1.42 Å beneath it as cut"}, "method": {"name": "r²SCAN on a slab", "program": "dft", "known_error": "In our r²SCAN tests, work functions were 0.2 eV too low on average and up to 0.7 (37 faces of 16 crystals), and five elements' mean surface energies within 21% of measurement; compounds' are untested."}, "notes": ["The surface stress is rough: in our test on one face of a metal, it went from 0.8 to 1.9 N/m with the mesh and the thickness.", "The cut leaves half of one plane on each side, and a face that ends in a whole plane can have very different values.", "The cut breaks 27.8 Sc–Zr (3.16 to 3.48 Å), 11.1 Sc–Sc (3.40 Å) and 5.6 Zr–N (2.24 Å) bonds per nm², for the two new faces together.", "The slab is bare and stoichiometric. A learned potential (PET-OMat) chose its cut and starting positions, from which r²SCAN relaxed it. A reconstruction may have been missed, and no other thickness was tried."], "structure": {"cell": {"a": 3.282, "b": 4.475, "c": 9.999}, "sites": [["Sc", "4i", 0, 0, 0.3481], ["Zr", "2a", 0, 0, 0], ["N", "2d", 0.5, 0, 0.5]], "relaxed_in": "r²SCAN", "starting_structure": "a calculated one from the Alexandria database", "slab": {"atoms": 32, "thickness_A": 16.3, "surface_cell": {"a": 3.28, "b": 10.95, "gamma": 90.0}}}, "values": {"surface_energy_J_per_m2": 1.63, "work_function_eV": 3.27, "tensile_surface_stress_averaged_over_directions_N_per_m": 1.2, "outer_atoms_move_out_from_slab_middle_A": {"Zr": -0.25}}, "ground_state": {"method": "r²SCAN", "program": "dft", "energy_above_hull_meV_per_atom": 106, "magnetic_order": "none"}, "notes_on_the_results": {"notes": ["Another cut of this face gives 1.66 J/m², as the mean of its two sides."]}, "run_times": {"this_property": ["The learned potential PET-OMat, first guess at the structure, which DFT may not use (4 atoms): 8 s on 4 vCPUs (Intel Xeon).", "The learned potential PET-OMat, screening and relaxations of candidate slabs, 3 runs (at most 112 atoms): from 25 s (1 face) to 3.0 min (14 faces) on 16 vCPUs, summing to 3.9 min.", "r²SCAN relaxation in a fixed cell (12 atoms, 99 k-points, cell with vacuum, 5 steps): 23 s on 4 vCPUs (AMD EPYC 9R45).", "r²SCAN relaxation in a fixed cell, 3 runs (cell with vacuum): from 49 s (20 atoms, 81 k-points, 7 steps) to 84 s (32 atoms, 44 k-points, 7 steps) on 16 vCPUs (Intel Xeon), summing to 3.5 min.", "r²SCAN single point, 5 runs: from 37 s (8 atoms, 1,360 k-points) to 83 s (12 atoms, 221 k-points, cell with vacuum) on 4 vCPUs, summing to 5.1 min.", "r²SCAN single point, 3 runs (cell with vacuum): from 27 s (20 atoms, 169 k-points) to 1.8 min (32 atoms, 85 k-points) on 16 vCPUs, summing to 2.8 min.", "Together these used 3.1 vCPU-hours.", "These runs were for 4 cuts of its faces together."]}}